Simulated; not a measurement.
{"formula": "Sc0.5Mg0.5S", "space_group": "Fm-3m", "property": "random alloy", "of": {"alloy": "Sc1-xMgxS", "x": 0.5}, "method": {"name": "r²SCAN on a special quasirandom cell of 60 atoms, at 0 K and without the entropy of mixing", "program": "The DFT code, and icet 4.0 for the arrangement", "known_error": "We have no test on such alloys, and in our tests on eight alloys of two metals, the mixing energy missed the measured or fitted one by 17 meV per atom on average, and by 48 in Cu–Au."}, "notes": ["Sc and Mg differ by an odd number of valence electrons. The cell has no spin and no defect to compensate that, where a real alloy may trap or compensate its carriers.", "Neither end member was found to have moments, and the cell was calculated without spin.", "The distances are means over each shared site's 6 nearest atoms.", "The formation energy is relative to hcp Mg, hcp Sc (ferromagnetic in r²SCAN, unlike the real metal; the moments lower that metal by about 40 meV per Sc atom) and orthorhombic S₈."], "values": {"mixing_energy_meV_per_atom": 50.3, "interaction_parameter_eV_per_shared_site": 0.403, "formation_energy_eV_per_atom": -1.842, "density_g_per_cm3": 3.13, "volume_Å3_per_atom": 17.72, "volume_above_vegards_law_percent": 0.4, "mean_nearest_neighbour_distances_Å": {"Sc–S": 2.63, "Mg–S": 2.59}}, "structure": {"cell": {"a": 5.214}, "sites": [[{"Sc": 0.5, "Mg": 0.5}, "4a", 0, 0, 0], ["S", "4b", 0.5, 0.5, 0.5]], "relaxed_in": "r²SCAN", "starting_structure": "one between the relaxed ScS and MgS, both begun in the structure of ScS, which is a calculated one from the Materials Project"}, "ground_state": {"method": "r²SCAN", "program": "dft", "energy_above_hull_meV_per_atom": 58}, "notes_on_the_results": {"notes": ["The cell has no gap in r²SCAN, so HSE06 wasn't run.", "Among measured and predicted phases the hull is of MgS (Fm-3m) and ScS (P6_3/mmc), and lies 8 meV per atom below the end members in this structure, from which the mixing energy is taken.", "The mixing energy takes the end members on the cell's own k-points, and would be 50.0 meV per atom with them on their usual meshes. In our tests on small cells of metals, the k-points left errors of up to 4 meV per atom in the mixing energy.", "The structure is the supercell's average, in ScS's symmetry, and the atoms lie up to 0.18 Å from its sites. A learned potential took the relaxation's first steps, and DFT finished it."]}, "run_times": {"this_property": ["r²SCAN single point, 4 runs (2 atoms): from 3 s (12×12×12 k-mesh, spin-polarised, light settings) to 4 s (6×6×6 k-mesh, spin-polarised) on 4 vCPUs (AMD EPYC), summing to 13 s.", "r²SCAN relaxation, 2 runs (2 atoms, 4 steps): 4 s (14×14×14 k-mesh) and 5 s (18×18×18 k-mesh) on 4 vCPUs (AMD EPYC).", "r²SCAN single point with band energies (2 atoms, 11×11×11 k-mesh, bands at 199 k-points): 4 s on 4 vCPUs (AMD EPYC).", "The learned potential PET-MAD, first guess at the structure, which DFT may not use (2 atoms): 11 s on 4 vCPUs (AMD EPYC).", "r²SCAN single point, 5 runs (2 atoms): from 4 s (6×6×6 k-mesh, spin-polarised) to 8 s (2,880 k-points) on 4 vCPUs (AMD EPYC), summing to 28 s.", "r²SCAN single point (60 atoms, 96 k-points): 2.1 min on 16 vCPUs (AMD EPYC).", "r²SCAN relaxation, 3 runs (2 atoms, 6×6×6 k-mesh): from 4 s (4 steps) to 5 s (6 steps) on 4 vCPUs (AMD EPYC), summing to 13 s.", "r²SCAN relaxation (60 atoms, 48 k-points, 4 steps): 2.0 min on 16 vCPUs (AMD EPYC).", "r²SCAN single point with band energies, 3 runs (2 atoms, 6×6×6 k-mesh): from 4 s (bands at 68 k-points) to 5 s (bands at 18 k-points) on 4 vCPUs (AMD EPYC), summing to 13 s.", "The learned potential PET-MAD, relaxations of the shaken end members, with the choice of their supercell (60 atoms): 27 s on 4 vCPUs (Intel Xeon).", "icet and the learned potential PET-MAD, search for a special quasirandom structure, and its relaxation to start DFT from (60 atoms): 30 s on 4 vCPUs (Intel Xeon).", "Together these used 76 vCPU-minutes.", "Its runs, timed or not, include those on its pure end members."]}}